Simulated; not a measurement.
{"material": "I4/mcm Co₂B(110) on I4/mcm Zr₂Si(101)", "family": "joints between two conductors", "design": {"substrate": "Zr2Si", "film": "Co2B", "fit": 1}, "method": "One abrupt interface between two stoichiometric slabs in vacuum, at 0 K, with the film strained to the substrate. Indices are on the axes of each space group's standard setting. Each crystal was relaxed beforehand in r²SCAN+rVV10 in VASP. The learned potential PET-MAD ranked its faces and endings, and with D3 chose the arrangement, and but for magnetic metals and some other magnets set the film's thinning and inner displacements and each slab's far face, which DFT holds as they are. r²SCAN+rVV10 in our DFT code (PAW, 480 eV, dipole correction) relaxed up to 6 Å on each side of the interface, and the same atoms of each slab alone, for up to three pairs of endings. The values are those of the pair with the highest work of separation less the cost of its two cuts, which is the potential's less what the bare slabs gain in DFT.", "check_against_measurements": {"summary": "The works were compared with published values for 30 pairs. The 6 pairs of solid elements, whose values rest on estimated surface energies, were 0.27 J/m² off (root mean square), but the 24 of a metal on a carbide, nitride or boride, mostly measured as liquid drops and then raised by 28% (the median by which the solid metals' calculated surface energies exceed their liquids' measured surface tensions), were 1.3 J/m² too high on average, and their differences hardly beat predicting none (1.15 against 1.26 J/m²). The work functions of 41 faces, nearly all of elements, were 0.31 eV off, and 0.11 eV too low on average. Works between other compounds, and the distance, are unchecked. About a fifth of the library was added after this comparison: most of its magnets, ordered alloys and semimetals, every crystal of over 24 atoms, and those with Pr, Nd or a noble gas.", "properties": {"work of separation": {"bar": "missed, with an error in a change of 1.18 J/m², against a bar of 0.45 and 1.44 for predicting no change", "least_change_taken_as_resolved": "1.45 J/m²"}, "contact potential": {"bar": "missed, with an error in a change of 0.41 eV, against a bar of 0.30 and 0.82 for predicting no change", "least_change_taken_as_resolved": "0.45 eV"}}}, "warnings": ["Nothing tests how far the two crystals would react in time, or whether this interface could be grown. Other faces, endings or oxygen contents can give very different values."], "substrate": {"formula": "Zr2Si", "space_group": "I4/mcm", "lattice_lengths_A": [6.619, 6.619, 5.284], "face": "(101)", "cells_in_the_ending": 1, "outer_planes_before_relaxing": "Zr, Si at 0.4 Å, Zr at 0.8 Å, Zr at 2.1 Å", "on_the_relaxed_bare_face": "each element's outermost atom lies at a depth of 0.0 Å for Zr and 0.2 Å for Si", "bare_work_function_eV": 3.35}, "film": {"formula": "Co2B", "space_group": "I4/mcm", "lattice_lengths_A": [4.914, 4.914, 4.244], "face": "(110)", "cells_in_the_ending": 1, "outer_planes_before_relaxing": "Co₂, Co at 1.2 Å, B₂ at 1.7 Å, Co at 2.3 Å", "on_the_relaxed_bare_face": "each element's outermost atom lies at a depth of 0.0 Å for Co and 1.7 Å for B", "note": "The lattice lengths are the unstrained crystal's, and the bare levels the strained film's.", "bare_work_function_eV": 4.92}, "fit": "4 cells of Co₂B(110) on 2 of Zr₂Si(101), with [1-10] along [010], in 56.1 Å² and 132 atoms; the film is strained by −0.2% and −4.8% in the plane and +2.7% along its normal", "values": {"work_of_separation_J_per_m2": 4.5, "shortest_distance_across_A": 2.26, "contact_potential_eV": 1.57}, "standard_errors": {}, "definitions": {"work_of_separation_J_per_m2": "The energy to part the interface into two relaxed slabs, with the film still strained.", "shortest_distance_across_A": "The shortest distance between an atom of the substrate and one of the film.", "contact_potential_eV": "The film's work function less the substrate's, on the bare faces that join."}, "search": ["the learned potential PET-MAD, with D3's dispersion, relaxed 32 placings of 2 pairs of endings, and has a work of separation of 4.62 J/m² for this one", "Zr₂Si ends, before relaxing and in one cell of its face, in Zr, Si at 0.4 Å, Zr at 0.8 Å, Zr at 2.1 Å", "Co₂B ends, before relaxing and in one cell of its face, in Co₂, Co at 1.2 Å, B₂ at 1.7 Å, Co at 2.3 Å", "the potential has no spin, and was given Ni in place of Co", "in the search, ferromagnetic Co₂B kept its bulk's structure throughout"], "other_endings": ["in the same DFT with Co₂B ending in Co, B₂ at 0.6 Å, Co at 1.1 Å, Co₂ at 2.3 Å, which ranks 0.48 J/m² behind: contact potential +0.96 eV and work of separation 4.04 J/m², with a bare work function of 4.31 eV for Co₂B and Co–Si nearest across (its joined cell's furthest atom, of Zr, moved 0.37 Å)"], "bonding": "shortest distance across 2.26 Å (Co–Si, the film's atom first); contacts within 1.17 times their covalent radii and 0.7 Å of both atoms' shortest: Co–Si 10.7 per nm² at 2.26–2.58 Å, Co–Zr 35.7 per nm² at 2.38–3.16 Å", "structure": {"cell_A": [[-4.076, 5.215, 0.0], [-6.673, -5.215, 0.0], [0.0, 0.0, 40.32]], "symbols": "Zr Si Zr Zr Si Zr Zr Si Zr Zr Si Zr Zr Si Zr Zr Si Zr Zr Si Zr Zr Si Zr Zr Si Zr Zr Si Zr Zr Si Zr Zr Si Zr Co B B Co Co Co Co B B Co Co Co Co B B Co Co Co Co B B Co Co Co Co B B Co Co Co Co B B Co Co Co Co B B Co Co Co Co B B Co Co Co Co B B Co Co Co Co B B Co Co Co Co B B Co Co Co Co B B Co Co Co Co B B Co Co Co Co B B Co Co Co Co B B Co Co Co Co B B Co Co Co", "substrate_atoms": 36, "positions_from_the_learned_potential_A": [[-6.28, -2.05, 7.39], [-4.95, 0.39, 7.6], [-2.25, 1.08, 8.08], [-8.88, -1.43, 9.29], [-6.2, -0.63, 9.71], [-4.79, 1.79, 10.07], [-2.22, 1.13, 11.38], [-7.5, -1.66, 11.76], [-3.52, 4.33, 12.15], [-4.82, 1.77, 13.5], [-2.11, 2.53, 13.79], [-7.39, -0.24, 14.18], [-3.53, 4.28, 15.42], [-3.42, 1.51, 16.01], [-7.43, -2.92, 16.17], [-7.41, -0.11, 17.5], [-4.81, 0.64, 18.04], [-2.98, 3.1, 18.3], [-4.98, 3.16, 7.39], [-6.25, -4.83, 7.6], [-7.63, 1.08, 8.08], [-3.51, -1.43, 9.29], [-0.82, -0.63, 9.71], [-6.09, -3.42, 10.07], [-7.6, 1.13, 11.38], [-2.13, -1.66, 11.76], [-4.82, -0.88, 12.15], [-6.11, -3.45, 13.4], [-3.43, -2.66, 13.85], [-2.04, -0.26, 14.24], [-4.85, -0.88, 15.56], [-4.74, -3.67, 15.78], [-6.15, 2.37, 16.34], [-2.16, -0.26, 18.11], [-6.16, -4.81, 17.7], [-5.14, -2.48, 18.26], [-5.61, -3.0, 32.93], [-9.5, 0.26, 32.35], [-7.83, 1.56, 32.35], [-7.65, -0.4, 31.77], [-6.3, -2.13, 30.57], [-9.0, 1.33, 30.57], [-7.65, -0.4, 29.36], [-7.83, 1.56, 28.78], [-9.5, 0.26, 28.78], [-5.61, -3.0, 28.2], [-8.33, 0.48, 27.0], [-6.96, -1.27, 27.0], [-5.61, -3.0, 25.8], [-9.5, 0.26, 25.21], [-7.83, 1.56, 25.21], [-7.65, -0.4, 24.63], [-6.3, -2.13, 23.43], [-9.0, 1.33, 23.43], [-7.65, -0.4, 22.23], [-7.83, 1.56, 21.64], [-9.5, 0.26, 21.64], [-5.61, -3.0, 21.06], [-8.33, 0.48, 19.86], [-6.96, -1.27, 19.86], [-9.32, -1.7, 32.93], [-2.46, 1.56, 32.35], [-7.46, -2.35, 32.35], [-7.28, -4.31, 31.77], [-10.0, -0.82, 30.57], [-8.63, -2.58, 30.57], [-7.28, -4.31, 29.36], [-7.46, -2.35, 28.78], [-2.46, 1.56, 28.78], [-9.32, -1.7, 28.2], [-7.96, -3.43, 27.0], [-10.67, 0.03, 27.0], [-9.32, -1.7, 25.8], [-2.46, 1.56, 25.21], [-7.46, -2.35, 25.21], [-7.28, -4.31, 24.63], [-10.0, -0.82, 23.43], [-8.63, -2.58, 23.43], [-7.28, -4.31, 22.23], [-7.46, -2.35, 21.64], [-2.46, 1.56, 21.64], [-9.32, -1.7, 21.06], [-7.96, -3.43, 19.86], [-10.67, 0.03, 19.86], [-2.27, -0.4, 32.93], [-6.16, 2.86, 32.35], [-4.5, 4.17, 32.35], [-4.31, 2.21, 31.77], [-2.96, 0.48, 30.57], [-5.66, 3.94, 30.57], [-4.31, 2.21, 29.36], [-4.5, 4.17, 28.78], [-6.16, 2.86, 28.78], [-2.27, -0.4, 28.2], [-5.0, 3.09, 27.0], [-3.62, 1.33, 27.0], [-2.27, -0.4, 25.8], [-6.16, 2.86, 25.21], [-4.5, 4.17, 25.21], [-4.31, 2.21, 24.63], [-2.96, 0.48, 23.43], [-5.66, 3.94, 23.43], [-4.31, 2.21, 22.23], [-4.5, 4.17, 21.64], [-6.16, 2.86, 21.64], [-2.27, -0.4, 21.06], [-5.0, 3.09, 19.86], [-3.62, 1.33, 19.86], [-5.98, 0.91, 32.93], [-5.79, -1.05, 32.35], [-4.13, 0.26, 32.35], [-3.94, -1.7, 31.77], [-6.67, 1.79, 30.57], [-5.29, 0.03, 30.57], [-3.94, -1.7, 29.36], [-4.13, 0.26, 28.78], [-5.79, -1.05, 28.78], [-5.98, 0.91, 28.2], [-4.63, -0.82, 27.0], [-7.33, 2.64, 27.0], [-5.98, 0.91, 25.8], [-5.79, -1.05, 25.21], [-4.13, 0.26, 25.21], [-3.94, -1.7, 24.63], [-6.67, 1.79, 23.43], [-5.29, 0.03, 23.43], [-3.94, -1.7, 22.23], [-4.13, 0.26, 21.64], [-5.79, -1.05, 21.64], [-5.98, 0.91, 21.06], [-4.63, -0.82, 19.86], [-7.33, 2.64, 19.86]], "relaxed_positions_A": [[-6.28, -2.05, 7.39], [-4.95, 0.39, 7.6], [-2.25, 1.08, 8.08], [-8.88, -1.43, 9.29], [-6.2, -0.63, 9.71], [-4.79, 1.79, 10.07], [-2.22, 1.13, 11.38], [-7.5, -1.66, 11.76], [-3.52, 4.33, 12.15], [-4.82, 1.75, 13.49], [-2.12, 2.51, 13.81], [-7.41, -0.27, 14.19], [-3.54, 4.29, 15.44], [-3.43, 1.49, 15.97], [-7.43, -2.96, 16.23], [-7.42, -0.12, 17.51], [-4.86, 0.7, 18.19], [-3.02, 3.03, 18.26], [-4.98, 3.16, 7.39], [-6.25, -4.83, 7.6], [-7.63, 1.08, 8.08], [-3.51, -1.43, 9.29], [-0.82, -0.63, 9.71], [-6.09, -3.42, 10.07], [-7.6, 1.13, 11.38], [-2.13, -1.66, 11.76], [-4.82, -0.88, 12.15], [-6.13, -3.47, 13.41], [-3.44, -2.68, 13.84], [-2.05, -0.28, 14.24], [-4.85, -0.88, 15.54], [-4.75, -3.68, 15.77], [-6.13, 2.34, 16.31], [-2.21, -0.38, 18.05], [-6.18, -4.83, 17.82], [-5.07, -2.46, 18.2], [-5.54, -3.25, 32.82], [-9.43, 0.01, 32.24], [-7.76, 1.31, 32.24], [-7.58, -0.64, 31.65], [-6.23, -2.37, 30.45], [-8.93, 1.08, 30.45], [-7.58, -0.64, 29.25], [-7.76, 1.31, 28.67], [-9.43, 0.01, 28.67], [-5.54, -3.25, 28.09], [-8.27, 0.23, 26.88], [-6.89, -1.52, 26.88], [-5.54, -3.25, 25.68], [-9.43, 0.01, 25.1], [-7.76, 1.31, 25.1], [-7.58, -0.64, 24.51], [-6.24, -2.36, 23.32], [-8.93, 1.08, 23.32], [-7.6, -0.64, 22.14], [-7.82, 1.28, 21.49], [-9.44, 0.03, 21.55], [-5.57, -3.2, 20.94], [-8.49, 0.26, 19.71], [-6.95, -1.42, 19.81], [-9.25, -1.95, 32.82], [-2.39, 1.31, 32.24], [-7.39, -2.6, 32.24], [-7.21, -4.56, 31.65], [-9.93, -1.07, 30.45], [-8.56, -2.83, 30.45], [-7.21, -4.56, 29.25], [-7.39, -2.6, 28.67], [-2.39, 1.31, 28.67], [-9.25, -1.95, 28.09], [-7.9, -3.68, 26.88], [-10.6, -0.22, 26.88], [-9.25, -1.95, 25.68], [-2.39, 1.31, 25.1], [-7.39, -2.6, 25.1], [-7.21, -4.55, 24.51], [-9.94, -1.06, 23.32], [-8.55, -2.83, 23.33], [-7.21, -4.56, 22.17], [-7.42, -2.63, 21.52], [-2.31, 1.33, 21.55], [-9.25, -1.95, 20.95], [-7.7, -3.53, 19.45], [-10.74, -0.27, 19.94], [-2.21, -0.64, 32.82], [-6.1, 2.61, 32.24], [-4.43, 3.92, 32.24], [-4.24, 1.96, 31.65], [-2.89, 0.23, 30.45], [-5.59, 3.69, 30.45], [-4.24, 1.96, 29.25], [-4.43, 3.92, 28.67], [-6.1, 2.61, 28.67], [-2.21, -0.64, 28.09], [-4.93, 2.84, 26.88], [-3.56, 1.08, 26.88], [-2.21, -0.64, 25.68], [-6.1, 2.61, 25.1], [-4.43, 3.92, 25.1], [-4.24, 1.96, 24.51], [-2.88, 0.24, 23.35], [-5.59, 3.68, 23.34], [-4.22, 1.97, 22.17], [-4.48, 3.86, 21.56], [-6.07, 2.63, 21.59], [-2.21, -0.66, 20.97], [-5.06, 2.75, 19.72], [-3.43, 1.13, 19.92], [-5.91, 0.66, 32.82], [-5.73, -1.3, 32.24], [-4.06, 0.01, 32.24], [-3.87, -1.95, 31.65], [-6.6, 1.54, 30.45], [-5.22, -0.22, 30.45], [-3.87, -1.95, 29.25], [-4.06, 0.01, 28.67], [-5.73, -1.3, 28.67], [-5.91, 0.66, 28.09], [-4.56, -1.07, 26.88], [-7.26, 2.39, 26.88], [-5.91, 0.66, 25.68], [-5.73, -1.3, 25.1], [-4.06, 0.01, 25.1], [-3.88, -1.95, 24.5], [-6.61, 1.54, 23.31], [-5.22, -0.22, 23.32], [-3.88, -1.96, 22.14], [-4.02, 0.05, 21.64], [-5.75, -1.28, 21.56], [-5.92, 0.68, 20.96], [-4.5, -0.94, 19.94], [-7.26, 2.38, 19.79]], "largest_force_eV_per_A": 0.055}, "run_times": ["structure search with the learned potential PET-MAD and D3 (132 atoms): 248 s on 16 vCPUs (Intel Xeon).", "r²SCAN+rVV10 relaxation of a slab in our DFT code, 6 runs (36 to 132 atoms): 40 to 4,088 s each on 16 vCPUs (AMD EPYC).", "r²SCAN+rVV10 single point of a slab in our DFT code, 2 runs (132 atoms): 648 to 2,367 s each on 60 vCPUs (AMD EPYC, Intel Xeon).", "r²SCAN+rVV10 single point of a slab in our DFT code, 3 runs (36 to 96 atoms): 38 to 897 s each on 16 vCPUs (AMD EPYC)."]}